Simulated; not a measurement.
{"formula": "Y4Mg3In", "space_group": "R-3m", "property": "phonon-limited electrical resistivity", "method": {"name": "Harmonic phonons and their coupling to the electrons by linear response in r²SCAN, without spin–orbit coupling, and then the Boltzmann equation, whose result our own script scales to the converged plasma energy", "program": "dft", "known_error": "In our tests it gave 0.35 to 1.6 times the measured resistivities of 37 compounds, and typically 0.85 times."}, "notes": ["The mesh of phonons stands for a supercell 15 Å wide. The electrons' smearing of 0.4 eV, with which the phonons were calculated, can hide a weak charge-density wave. For the sums over the Fermi surface, the phonons and their coupling were interpolated onto a much denser mesh.", "The resistivity that is given without an axis is the inverse of the conductivity's mean over directions, the mean free path is a mean too, and the plasma energy a root mean square.", "Spin fluctuations are left out, and if they are strong here they would add to the resistivity.", "In our tests on 20 superconductors, λ in r²SCAN was typically 1.5 times the value inferred from experiment."], "caution": "Some of these results are doubtful; see the notes after them.", "structure": {"cell": {"a": 5.357, "c": 26.298}, "sites": [["Y", "6c", 0, 0, 0.1257], ["Y", "6c", 0, 0, 0.3759], ["Mg", "3a", 0, 0, 0], ["Mg", "6c", 0, 0, 0.2532], ["In", "3b", 0, 0, 0.5]], "relaxed_in": "r²SCAN", "starting_structure": "a calculated one from the Alexandria database"}, "values": {"resistivity_300K_microohm_cm": 48, "resistivity_by_axis_300K_microohm_cm": {"a": 48, "c": 48}, "resistivity_rise_300K_percent_per_K": 0.36, "resistivity_77K_microohm_cm": 8.4, "resistivity_of_8nm_wire_along_best_of_three_axes_300K_microohm_cm": 69, "current_weighted_mean_free_path_300K_nm": 4.5, "drude_lifetime_300K_fs": 13, "electronic_thermal_conductivity_by_wiedemann_franz_300K_W_per_m_K": 15, "plasma_energy_eV": 2.8, "plasma_energy_by_axis_eV": {"a": 2.8, "c": 2.8}, "root_mean_square_fermi_speed_1e6_m_per_s": 0.3, "states_of_both_spins_at_fermi_level_per_eV_per_atom": 0.89, "electron_phonon_coupling_lambda": 0.29, "transport_electron_phonon_coupling": 0.34, "phonon_energy_below_which_half_of_the_transport_coupling_lies_meV": 13, "phonon_energy_below_which_half_of_the_resistivity_at_77K_lies_meV": 11}, "ground_state": {"method": "r²SCAN", "program": "dft", "energy_above_hull_meV_per_atom": 0, "magnetic_order": "none"}, "notes_on_the_results": {"notes": ["In μΩ cm, the resistivity is 1207 times the transport coupling, λ_tr, over the square of the plasma energy in eV, times 0.97 for how fully 300 K excites the phonons, and times 0.97 for the rest: the current favours the states that scatter least, and the bands change within kT of the Fermi level. The rise with temperature and the value at 77 K are by Ziman's formula, which at 77 K lay 10 to 80% above the full Boltzmann equation in our tests.", "The wire is a square one along a, the best of three directions at right angles, whose walls scatter every electron diffusely. Wires in other directions may differ: in our two tests on cubic metals, they gave up to 7% more in NiAl, and about twice as much in ReO₃.", "The mean free path isn't scaled to the converged plasma energy, and its convergence with the mesh for the Fermi surface wasn't checked. With an eighth of the points on the mesh for the Fermi surface, the resistivity comes out 2% lower, and changes by up to 3% along single directions, and the wire's differs by 2%. The full mesh's density of states is within 3% of the converged one. The phonons' own mesh wasn't refined. At q = (0, 0, 1.5) and q = (0.5, 0, 0.5) in the reciprocal axes of the cell that is given, where a distortion would double the primitive cell, the phonons are merely interpolated, so an instability there could be missed."]}, "run_times": {"this_property": ["r²SCAN single point, 2 runs (8 atoms): 3 s (49 k-points) and 8 s (500 k-points) on 4 vCPUs (AMD EPYC).", "r²SCAN relaxation (8 atoms, 196 k-points, 2 steps): 8 s on 16 vCPUs (Intel Xeon).", "r²SCAN DFPT electron–phonon coupling with its ground state, Boltzmann resistivity and Eliashberg equations (8 atoms, 128 k-points, 16-point q-mesh, 3,456-point fine k- and q-mesh): 9.9 min on 60 vCPUs (AMD EPYC).", "Together these used 9.9 vCPU-hours."]}}